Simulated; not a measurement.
{"formula": "InGa", "space_group": "C2/m", "property": "electric field gradients and quadrupole couplings", "method": {"name": "r²SCAN", "program": "dft", "known_error": "In our tests on 74 crystals, 83 quadrupole couplings of various elements lay typically 10% from the measured ones, and within 25% four times in five, though small ones can be far off."}, "notes": ["The gradients are for atoms at rest. Vzz is the tensor's principal value of largest size. A coupling is the size of eQVzz/h, for the isotope's tabulated quadrupole moment Q (Stone, IAEA, INDC(NDS)-0833, 2021).", "Spin–orbit coupling is left out, which can move the gradients at and beside In. In our tests it moved some heavy elements' by next to nothing, and Bi's in Bi₂Se₃ by over half."], "caution": "Some of these results are doubtful; see the notes after them.", "values": {"sites": {"In": {"Vzz_1e21_V_per_m2": -3.69, "asymmetry": 0.76, "isotope": "115In", "quadrupole_coupling_size_MHz": 68.9, "highest_NQR_line_MHz": 10.9}, "Ga": {"Vzz_1e21_V_per_m2": -5.6, "asymmetry": 0.06, "Vzz_axis": "at 23° to its shortest bond (to Ga)", "isotope": "69Ga", "quadrupole_coupling_size_MHz": 23.1, "highest_NQR_line_MHz": 11.6}}}, "structure": {"cell": {"a": 6.483, "b": 9.31, "c": 3.02, "beta": 96.77}, "sites": [["In", "4g", 0, 0.2006, 0], ["Ga", "4i", 0.3302, 0, 0.2166]], "relaxed_in": "r²SCAN", "starting_structure": "a calculated one from the Alexandria database"}, "ground_state": {"method": "r²SCAN", "program": "dft", "energy_above_hull_meV_per_atom": 63, "magnetic_order": "none"}, "notes_on_the_results": {"notes": ["By Löwdin's projections, Ga's p orbital along the axis of Vzz holds 0.72 electrons, and the two across it 0.60 each on average. These counts move charge from anions to cations, so they compare only between sites with like neighbours, and to about 0.03 electron. In our tests an imbalance of under 0.2 electron followed the gradient poorly.", "At In, a coarser mesh of k-points may change the gradient by up to a quarter, or by 0.04 × 10²¹ V/m² where it is small.", "The remaining notes are on the crystal's structure and ground state.", "The crystal's relaxation moved far from the starting structure."]}, "run_times": {"this_property": ["r²SCAN single point with electric field gradients, 2 runs (4 atoms): 20 s (4,732 k-points) and 38 s (11,560 k-points) on 16 vCPUs.", "r²SCAN single point (4 atoms, 2,662 k-points): 27 s on 16 vCPUs (Intel Xeon).", "Together these used 23 vCPU-minutes."]}}